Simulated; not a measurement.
{"formula": "CuCrZrS4", "space_group": "P2", "property": "altermagnetism and spin splitting", "method": {"name": "r²SCAN", "program": "dft", "known_error": "Its classing of a given order agreed with a second analysis for all 137 antiferromagnets in our tests, so it is as sure as the calculated order and structure."}, "notes": ["The remaining notes are on the crystal's structure and ground state.", "r²SCAN can choose the wrong magnetic order, or give one to a crystal that really has none."], "caution": "The crystal's structure or ground state is in some doubt; see the notes after the results.", "values": {"is_altermagnet": false, "largest_spin_moment_within_a_sphere_μB": 2.78}, "structure": {"cell": {"a": 5.971, "b": 7.225, "c": 6.11, "beta": 97.44}, "sites": [["Cu", "1a", 0, 0, 0], ["Cu", "1a", 0, 0.4535, 0], ["Cr", "1c", 0.5, 0.3828, 0], ["Cr", "1d", 0.5, 0.1276, 0.5], ["Zr", "1c", 0.5, 0.8965, 0], ["Zr", "1d", 0.5, 0.62, 0.5], ["S", "2e", 0.2544, 0.8907, 0.3113], ["S", "2e", 0.2554, 0.6236, 0.8148], ["S", "2e", 0.2624, 0.1471, 0.7976], ["S", "2e", 0.2696, 0.369, 0.2959]], "relaxed_in": "r²SCAN", "starting_structure": "a calculated one from the Alexandria database"}, "ground_state": {"method": "r²SCAN", "program": "dft", "energy_above_hull_meV_per_atom": 76, "magnetic_order": "antiferromagnetic"}, "notes_on_the_results": {"notes": ["In the calculated order, spins are parallel out to 6.11 Å, and opposed in all of the Cr1–Cr2 pairs at 6.19 Å and in none at 6.61 Å. An element's sites are numbered as they come in the structure. The real crystal's pattern can be another.", "It isn't an altermagnet, since a translation takes one spin's atoms to the other's, which makes the two spins' bands the same at every k-point. None of the orders that were searched is one.", "The remaining notes are on the crystal's structure and ground state.", "The crystal lies 76 meV per atom above another structure of this formula, one from the Materials Project in space group Imma.", "Without a U, the gap in r²SCAN of a compound with moments on an open d shell can be several times too narrow."]}}